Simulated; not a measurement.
{"formula": "MgV3O7", "space_group": "Pnma", "property": "refractive index and optical absorption", "method": {"name": "r²SCAN+U by independent particles, moved to HSE06's gap, without excitons, local fields, phonons or spin–orbit coupling", "program": "dft", "known_error": "We have no test on magnets, and in our tests on 54 other crystals with direct gaps over 1.2 eV, it missed the refractive index measured below the gap by 3% on average."}, "notes": ["In a magnet one shift for all transitions is crude, and those within an ion's own shell, which colour many such crystals, are missing. Its magnetic order, with its orbitals, has less symmetry than the given structure, and so adds to any difference between polarisations. Domains, or warmth, would average that part out.", "The onsets share the error of HSE06's gap. In our tests on seven magnetic oxides of Ti or V, HSE06's gap was 0.9 to 2.2 eV wider than the measured one.", "Coordinates of k are in the reciprocal axes of the conventional cell.", "The remaining notes are on the crystal's structure and ground state.", "r²SCAN+U can choose the wrong magnetic order, or give one to a crystal that really has none.", "A U can give moments to a compound with one d electron that really has none, as it does the metal SrVO₃, and VO₂, whose ions really pair."], "caution": "The crystal's structure or ground state is in some doubt; see the notes after the results.", "structure": {"cell": {"a": 9.985, "b": 10.062, "c": 5.241}, "sites": [["Mg", "4c", 0.0822, 0.25, 0.1583], ["V", "4c", 0.2869, 0.25, 0.7026], ["V", "8d", 0.1813, 0.5265, 0.7124], ["O", "4c", 0.4492, 0.25, 0.68], ["O", "8d", 0.0329, 0.5923, 0.7267], ["O", "8d", 0.2144, 0.121, 0.9522], ["O", "8d", 0.2158, 0.1188, 0.4698]], "relaxed_in": "r²SCAN+U (U = 1 eV on V)", "starting_structure": "a calculated one from the Alexandria database"}, "values": {"refractive_index_at_long_wavelengths": 1.98, "electronic_permittivity": 3.92, "refractive_index_at_589_nm": 2.03, "refractive_index_at_589_nm_by_polarisation": {"along a": 2.15, "along b": 1.99, "along c": 1.93}, "birefringence_at_long_wavelengths": 0.215, "birefringence_at_589_nm": 0.223, "abbe_number": 29, "onset_of_direct_absorption_at_1_per_μm_eV": 3.84, "onset_above_band_gap_eV": 0.0, "onset_of_direct_absorption_at_10_per_μm_eV": 4.42, "direct_absorption_at_589_nm_per_μm": 0, "efficiency_of_an_ideal_solar_cell_0.5_μm_thick_by_direct_absorption_percent": 0.2}, "ground_state": {"method": "r²SCAN+U", "program": "dft", "energy_above_hull_meV_per_atom": 30, "magnetic_order": "antiferromagnetic", "kind_of_order_is_decided_in_this_method": false}, "notes_on_the_results": {"notes": ["Every transition is moved up by 1.60 eV, which makes the least direct gap 3.84 eV, as in HSE06. That is also its band gap.", "The transition across r²SCAN+U's least direct gap, at a point near k = (0.5, 0.01, 0.24), is weak: its Kane energy 2|p|²/m is 0.01 eV, as a mean over polarisations (0.01 along a, 0.03 along b and 0.00 along c). No transition at that point up to 3.0 eV higher has a mean Kane energy of 1 eV.", "The polarisations' onsets lie close together: their spread, from where one reaches 1 per μm to where all do, is 0.01 eV.", "Up to 11 eV, the mean ε₂, smoothed, has peaks of 0.85 at 4.5 eV and 7.4 at 7.9 eV.", "The remaining notes are on the crystal's structure and ground state.", "The magnetic order is undecided, since the lowest states are too close to rank with confidence."]}, "run_times": {"this_property": ["HSE06 single point with band energies (44 atoms, 16 k-points, bands at 7 k-points, spin-polarised): 1.8 min on 32 vCPUs (AMD EPYC).", "r²SCAN+U single point with independent-particle optics, 2 runs (44 atoms, 72 k-points, spin-polarised): 3.6 min (1 k-point for the optics, 120 empty bands) and 74 min (179 empty bands) on 16 vCPUs (AMD EPYC).", "Together these used 22 vCPU-hours."]}}